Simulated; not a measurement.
{"formula": "HfTiRh2Sb2", "space_group": "Pm", "property": "Bader charges", "method": {"name": "r²SCAN, with Bader's analysis of the density", "program": "our DFT code", "known_error": "In our tests on over 100 crystals, our DFT code's and VASP's mean charges of an element differed by 0.01 e in the median, and by about 0.3 e at most, in perchlorates, where our DFT code's match a calculation with all the electrons."}, "notes": ["Sites are numbered by element in the order of the structure's list, and are given only where an element's atoms differ by 0.05 e or more.", "A Bader charge is not an oxidation state: in a salt it's usually smaller, and in an alloy it also counts how the atoms share the space.", "Our own script averages the atoms' charges, and gives any maximum of the density on a bond between two like atoms of a non-metal or metalloid to those atoms.", "The values leave out spin–orbit coupling."], "caution": "The crystal's structure or ground state is in some doubt; see the notes after the results.", "structure": {"cell": {"a": 8.75, "b": 4.378, "c": 13.124, "beta": 109.47}, "sites": [["Hf", "1a", 0, 0, 0], ["Hf", "1a", 0.2508, 0, 0.4985], ["Hf", "1a", 0.5014, 0, 0], ["Hf", "1b", 0.1243, 0.5, 0.7483], ["Ti", "1a", 0.7482, 0, 0.4968], ["Ti", "1b", 0.3766, 0.5, 0.2499], ["Ti", "1b", 0.6246, 0.5, 0.7467], ["Ti", "1b", 0.8749, 0.5, 0.2499], ["Rh", "1a", 0.1868, 0, 0.8744], ["Rh", "1a", 0.4402, 0, 0.372], ["Rh", "1a", 0.6873, 0, 0.8707], ["Rh", "1a", 0.9338, 0, 0.3731], ["Rh", "1b", 0.0637, 0.5, 0.1287], ["Rh", "1b", 0.3173, 0.5, 0.6243], ["Rh", "1b", 0.5662, 0.5, 0.128], ["Rh", "1b", 0.8075, 0.5, 0.6205], ["Sb", "1a", 0.1258, 0, 0.251], ["Sb", "1a", 0.3778, 0, 0.7489], ["Sb", "1a", 0.6263, 0, 0.2502], ["Sb", "1a", 0.8703, 0, 0.7449], ["Sb", "1b", 0.2518, 0.5, 0.0028], ["Sb", "1b", 0.5015, 0.5, 0.496], ["Sb", "1b", 0.7504, 0.5, 0.9987], ["Sb", "1b", 0.9965, 0.5, 0.4972]], "relaxed_in": "r²SCAN", "starting_structure": "a calculated one from the Open Quantum Materials Database"}, "values": {"mean_charges_e": {"Hf": 1.71, "Ti": 1.47, "Rh": -1.36, "Sb": -0.24}, "charges_of_unlike_sites_e": {"Rh1": -1.41, "Rh2": -1.33, "Rh3": -1.35, "Rh4": -1.33, "Rh5": -1.35, "Rh6": -1.39, "Rh7": -1.36, "Rh8": -1.33, "Sb1": -0.21, "Sb2": -0.25, "Sb3": -0.16, "Sb4": -0.24, "Sb5": -0.3, "Sb6": -0.2, "Sb7": -0.28, "Sb8": -0.25}, "mean_basin_volumes_Å3": {"Hf": 14.5, "Ti": 11.3, "Rh": 21.6, "Sb": 24.7}}, "ground_state": {"method": "r²SCAN", "program": "our DFT code", "energy_above_hull_meV_per_atom": 7, "magnetic_order": "none"}, "notes_on_the_results": {"notes": ["The remaining notes are on the crystal's structure and ground state.", "Without spin–orbit coupling, a narrow gap in r²SCAN of a compound of Sb, Te, Hg or Tl can be too wide as well as too narrow."]}, "run_times": {"this_property": ["Our DFT code, r²SCAN single point with Bader charges (24 atoms, 72 k-points): 62 s on 16 vCPUs (AMD EPYC)."]}}